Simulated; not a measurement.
{"material": "MoAl₅ on AlGaN₂(000-1)", "family": "contacts to nitride semiconductors", "design": {"semiconductor": "AlGaN2", "face": "(000-1)", "contact": "MoAl5"}, "name": "MoAl₅ on AlGaN₂(000-1)", "semiconductor": "AlGaN2", "semiconductor_face": "(000-1)", "contact": "MoAl5", "contact_structure": "relaxed from COD 1522874", "contact_space_group": "P6_322", "spin": "none, so any magnetic order is left out", "terminating_element": null, "segregated_element": null, "method": "Periodic cells of alternating semiconductor and contact, each with two interfaces and its own orientation of the contact, which takes the strain. The learned potential PET-MAD chose each cell's endings and arrangement. Our DFT code then relaxed all but the semiconductor's middle in r²SCAN (with that build's own PAW datasets, at 510 eV). That build's own runs of the bulk crystals set its energies and levels against tables of the crystals' lattices, energies of formation and HSE06 band edges. Those tables and the comparison with measurements were made beforehand, with older builds of our DFT code. A barrier joins r²SCAN's Fermi level to the bulk's HSE06 band edges through the electrostatic potential in that middle, with spin–orbit coupling in the valence edge. It is the named face's, and the interface energy is the mean of that face's and the opposite one's. The interface energy is against the bulk semiconductor and the strained contact, whose strain energy is the learned potential's, at the chemical potentials given, which are in the middle of any range that is left free, and against the pure element for any added atoms. That with no reservoir has each cell at the potentials that favour it least, of those that the two crystals allow with the difference between the two mixed elements held as given. A relaxation has settled once its forces are under 0.12 eV/Å and the next step promises under 0.03 eV, or once they are under 0.35 eV/Å and two steps have gained under 0.03 eV.", "check_against_measurements": {"summary": "This method failed its comparison with measurements on such contacts. Against published electron barriers of 13 contacts on GaN and AlN, it was 1.16 eV off (root mean square), though studies of n-type and p-type layers differ by more than that among themselves. Within one study, the difference between two contacts was 1.00 eV off, which is worse than the 0.42 eV of predicting none. AlGaN₂, BN, most compounds and interface energies are unchecked. That comparison came before the search was made to favour stoichiometric faces, and a rerun of most of its cases was still worse than predicting none. The calculated gaps of GaN and AlN are 3.15 and 5.61 eV, against a measured 3.43 (Liu et al., MRS Proceedings) and 6.02 (Physical Review B 82, 075208, 2010). So these values are this method's, and aren't known to be a real contact's.", "properties": {}}, "notes": ["across this face the ordered alloy is a stack of pure planes, and each face is tried with only three of its four endings, so which parent compound's layer the contact meets, and a surplus of up to a plane, needn't be a preference", "on this polar face the barrier is rough, as the potential's slope in the semiconductor's middle is followed in a straight line to the face", "every interface is clean and at 0 K; the search lets the outer 3 to 4 Å of each crystal mix, which for a reactive metal can take up most or all of the contact, as that may be only 11 Å thick", "the search is short and can miss the lowest arrangement, and the barriers have no image lowering or band bending", "the k-mesh is shifted to leave out the zone's centre, so states at a band's very edge aren't sampled; a negative barrier means that the Fermi level lies in the band, and its size is rough", "VASP supplied the band edges' small steps from the k-mesh to the true extrema, and the spin–orbit shift", "the two mixed elements' chemical potentials differ as the energies of formation of AlN and GaN do, or as nearly as the contact allows", "in choosing the cells, any more or less N than a stoichiometric face has was priced at whichever end of the semiconductor's range of chemical potentials favours it least", "AlGaN₂ is an ordered crystal, which stands for the alloy with equal parts", "the search could add or remove outer atoms, so the element that meets the contact needn't be the one that usually ends this face"], "electron_barrier_eV": 1.16, "hole_barrier_eV": 3.03, "hse06_band_gap_eV": 4.18, "interface_energy_J_per_m2": 0.29, "interface_energy_with_no_reservoir_J_per_m2": 0.29, "values_are": "means over the cells", "cells_without_a_result": 0, "barrier_standard_error_eV": 0.19, "barrier_standard_error_is": "from the 0.27 eV by which such a contact's cells usually scatter", "chemical_potentials_against_the_elements_eV": {"Al": -0.32, "Ga": 0.0, "N": -2.11, "Mo": 0.0}, "cells": [{"contact_face": "(0001)", "contact_strains_percent": [-1.4, -1.4], "area_angstrom2": 60.0, "formula": "Al100Ga28Mo12N70", "electron_barrier_eV": 1.13, "hole_barrier_eV": 3.06, "interface_energy_J_per_m2": 0.29, "rough_electron_barrier_at_the_opposite_face_eV": 1.74, "k_mesh": [4, 4, 1], "largest_force_eV_per_angstrom": 0.042, "relaxation_settled": true, "thickest_mixed_layer_angstrom": 0.0, "contact_atoms": 77, "contact_atoms_over_3.6_angstrom_from_the_semiconductors": 56, "structure_from_the_learned_potential": {"lattice_angstrom": [[-7.864, -2.724, 0.0], [-1.573, -8.172, 0.0], [-1.809, -0.272, 43.403]], "species": ["Mo", "Mo", "Mo", "Al", "Al", "Al", "Al", "Al", "Al", "Al", "Al", "Al", "Al", "Al", "Al", "N", "N", "N", "N", "N", "N", "N", "Al", "Al", "Al", "Al", "Al", "Al", "Al", "Al", "N", "N", "N", "N", "N", "N", "N", "Ga", "Ga", "Ga", "Ga", "Ga", "Ga", "Ga", "N", "N", "N", "N", "N", "N", "N", "Al", "Al", "Al", "Al", "Al", "Al", "Al", "N", "N", "N", "N", "N", "N", "N", "Ga", "Ga", "Ga", "Ga", "Ga", "Ga", "Ga", "N", "N", "N", "N", "N", "N", "N", "Al", "Al", "Al", "Al", "Al", "Al", "Al", "N", "N", "N", "N", "N", "N", "N", "Ga", "Ga", "Ga", "Ga", "Ga", "Ga", "Ga", "N", "N", "N", "N", "N", "N", "N", "Al", "Al", "Al", "Al", "Al", "Al", "Al", "N", "N", "N", "N", "N", "N", "N", "Ga", "Ga", "Ga", "Ga", "Ga", "Ga", "Ga", "N", "N", "N", "N", "N", "N", "N", "Al", "Al", "Al", "Al", "Al", "Al", "Al", "N", "N", "N", "N", "N", "N", "N", "Al", "Al", "Al", "Al", "Al", "Al", "Al", "Al", "Mo", "Al", "Al", "Al", "Al", "Mo", "Mo", "Al", "Al", "Al", "Al", "Al", "Al", "Al", "Al", "Al", "Al", "Al", "Al", "Al", "Al", "Al", "Al", "Mo", "Mo", "Mo", "Al", "Al", "Al", "Al", "Al", "Al", "Al", "Al", "Al", "Al", "Al", "Al", "Al", "Al", "Al", "Mo", "Mo", "Mo", "Al", "Al", "Al", "Al", "Al", "Al", "Al", "Al", "Al"], "cartesian_positions_angstrom": [[-3.132, -5.467, -15.455], [-7.843, -4.56, -15.889], [-6.275, -9.096, -15.609], [-5.771, -6.315, -15.494], [-8.938, -10.055, -15.49], [-8.34, -7.244, -15.442], [-3.633, -8.239, -15.444], [-5.28, -3.638, -15.444], [-2.534, -2.748, -15.483], [-1.614, -4.52, -12.917], [-7.864, -4.544, -13.166], [-3.229, -1.756, -12.989], [-4.715, -4.593, -12.912], [-6.303, -7.369, -12.988], [-3.106, -7.241, -12.922], [-1.615, -2.687, -12.435], [-3.143, -5.451, -12.355], [-6.302, -5.506, -12.433], [-4.683, -8.151, -12.336], [-4.716, -2.768, -12.335], [-7.899, -8.157, -12.337], [0.053, 0.014, -12.437], [-7.769, -9.951, -12.984], [-1.578, -2.703, -10.498], [-3.142, -5.452, -10.419], [-6.307, -5.469, -10.497], [-4.708, -8.172, -10.432], [-7.868, -8.17, -10.432], [-4.717, -2.736, -10.431], [0.026, -0.009, -10.499], [-7.862, -9.991, -9.898], [-1.578, -4.523, -9.907], [-7.863, -4.543, -9.931], [-3.146, -1.819, -9.897], [-3.123, -7.272, -9.907], [-4.731, -4.561, -9.907], [-6.29, -7.269, -9.896], [-1.573, -4.531, -7.924], [-7.863, -4.542, -7.946], [-3.142, -1.819, -7.922], [-3.134, -7.271, -7.924], [-4.726, -4.548, -7.923], [-6.29, -7.263, -7.922], [-7.866, -9.991, -7.922], [-7.86, -2.733, -7.277], [-7.867, -8.172, -7.281], [-4.718, -2.729, -7.28], [-4.715, -8.172, -7.281], [-3.145, -5.45, -7.284], [-6.298, -5.449, -7.277], [-1.568, -2.72, -7.277], [-7.863, -8.173, -5.377], [-6.292, -5.448, -5.376], [-4.716, -2.726, -5.377], [-4.717, -8.172, -5.377], [-3.144, -5.449, -5.378], [-1.569, -2.723, -5.376], [0.002, -0.004, -5.376], [-1.573, -4.541, -4.814], [-7.863, -4.541, -4.809], [-7.863, -9.99, -4.814], [-6.291, -7.266, -4.814], [-4.718, -4.542, -4.815], [-3.145, -1.817, -4.814], [-3.144, -7.266, -4.815], [-1.573, -4.54, -2.846], [-7.864, -4.54, -2.846], [-7.864, -9.988, -2.846], [-6.291, -7.264, -2.846], [-4.718, -4.54, -2.846], [-3.145, -1.816, -2.846], [-3.145, -7.264, -2.846], [-7.864, -8.172, -2.178], [-6.291, -5.448, -2.178], [-4.718, -2.724, -2.178], [-4.718, -8.172, -2.178], [-3.145, -5.448, -2.178], [-1.573, -2.724, -2.178], [0.0, 0.0, -2.178], [-7.864, -8.172, -0.286], [-6.291, -5.448, -0.286], [-4.718, -2.724, -0.286], [-4.718, -8.172, -0.286], [-3.145, -5.448, -0.286], [-1.573, -2.724, -0.286], [0.0, 0.0, -0.286], [-1.573, -4.54, 0.286], [-7.864, -4.54, 0.286], [-7.864, -9.988, 0.286], [-6.291, -7.264, 0.286], [-4.718, -4.54, 0.286], [-3.145, -1.816, 0.286], [-3.145, -7.264, 0.286], [-1.573, -4.54, 2.252], [-7.864, -4.54, 2.252], [-7.864, -9.988, 2.252], [-6.291, -7.264, 2.252], [-4.718, -4.54, 2.252], [-3.145, -1.816, 2.252], [-3.145, -7.264, 2.252], [-7.864, -8.172, 2.919], [-6.291, -5.448, 2.919], [-4.718, -2.724, 2.919], [-4.718, -8.172, 2.919], [-3.145, -5.448, 2.919], [-1.573, -2.724, 2.919], [0.0, 0.0, 2.919], [-7.863, -8.173, 4.802], [-6.291, -5.447, 4.804], [-4.718, -2.724, 4.802], [-4.718, -8.171, 4.802], [-3.142, -5.446, 4.8], [-1.57, -2.722, 4.803], [0.001, 0.0, 4.798], [-1.57, -4.541, 5.397], [-7.863, -4.535, 5.401], [-7.868, -9.99, 5.398], [-6.292, -7.266, 5.396], [-4.716, -4.541, 5.392], [-3.145, -1.816, 5.391], [-3.143, -7.264, 5.394], [-3.14, -7.26, 7.334], [-3.144, -1.813, 7.333], [-4.715, -4.541, 7.336], [-7.875, -9.991, 7.342], [-1.566, -4.542, 7.342], [-6.294, -7.266, 7.342], [-7.866, -4.528, 7.35], [-6.292, -5.445, 8.02], [-4.723, -2.719, 8.017], [-4.709, -8.165, 8.022], [-1.573, -2.725, 8.025], [-3.141, -5.451, 8.034], [-7.864, -8.184, 8.047], [-1.584, -8.16, 8.076], [-6.282, -5.443, 9.881], [-4.712, -2.721, 9.877], [-4.71, -8.16, 9.883], [-3.135, -5.443, 9.898], [-1.568, -2.718, 9.89], [-7.865, -8.196, 9.918], [-1.599, -8.159, 9.961], [-3.142, -1.796, 10.47], [-4.708, -4.533, 10.474], [-6.284, -7.274, 10.474], [-7.855, -4.534, 10.504], [-1.569, -4.546, 10.51], [-7.864, -10.013, 10.585], [-3.174, -7.238, 10.611], [-3.281, -1.812, 12.347], [-4.579, -4.434, 12.366], [-6.35, -7.244, 12.355], [-7.848, -4.789, 12.378], [-1.43, -4.359, 12.389], [-6.12, -2.301, 12.431], [-3.592, -6.96, 12.476], [-1.742, -2.101, 14.397], [-5.414, -8.471, 14.463], [-4.997, -5.804, 14.489], [-7.626, -6.608, 14.488], [-8.141, -9.232, 14.552], [-4.397, -2.959, 14.529], [-6.95, -3.846, 14.581], [-2.432, -4.897, 14.627], [-2.756, -7.614, 14.73], [-9.074, -10.584, 16.812], [-2.814, -3.3, 16.736], [-6.003, -6.966, 16.734], [-8.632, -7.843, 16.785], [-3.914, -8.781, 16.768], [-5.424, -4.249, 16.744], [-3.387, -6.039, 16.794], [-6.522, -9.661, 16.732], [-8.07, -5.105, 16.736], [-2.837, -7.555, 18.99], [-4.41, -3.009, 18.956], [-7.555, -6.634, 18.979], [-2.322, -4.819, 18.979], [-5.465, -8.456, 18.966], [-7.02, -3.927, 18.977], [-8.084, -9.363, 18.968], [-1.786, -2.103, 18.942], [-4.939, -5.743, 18.958], [-3.889, -4.534, 21.19], [-7.031, -8.17, 21.188], [-0.738, -0.906, 21.182], [-1.777, -6.33, 21.191], [-3.356, -1.794, 21.177], [-6.497, -5.426, 21.196], [-5.998, -2.702, 21.187], [-1.279, -3.614, 21.182], [-4.424, -7.245, 21.194], [-2.828, -7.542, 23.419], [-4.429, -3.005, 23.417], [-7.557, -6.659, 23.417], [-8.08, -9.367, 23.421], [-1.79, -2.102, 23.38], [-4.934, -5.734, 23.42], [-2.316, -4.837, 23.392], [-5.469, -8.458, 23.392], [-7.027, -3.917, 23.393], [-9.134, -10.621, 25.667], [-2.844, -3.357, 25.563], [-5.988, -6.957, 25.691], [-8.642, -7.838, 25.666], [-3.922, -8.742, 25.565], [-5.465, -4.218, 25.697], [-3.362, -6.037, 25.695], [-6.479, -9.655, 25.668], [-8.043, -5.117, 25.564]]}, "structure_relaxed_in_r2scan": {"lattice_angstrom": [[-7.864, -2.724, 0.0], [-1.573, -8.172, 0.0], [-1.797, -0.357, 43.506]], "species": ["Mo", "Mo", "Mo", "Al", "Al", "Al", "Al", "Al", "Al", "Al", "Al", "Al", "Al", "Al", "Al", "N", "N", "N", "N", "N", "N", "N", "Al", "Al", "Al", "Al", "Al", "Al", "Al", "Al", "N", "N", "N", "N", "N", "N", "N", "Ga", "Ga", "Ga", "Ga", "Ga", "Ga", "Ga", "N", "N", "N", "N", "N", "N", "N", "Al", "Al", "Al", "Al", "Al", "Al", "Al", "N", "N", "N", "N", "N", "N", "N", "Ga", "Ga", "Ga", "Ga", "Ga", "Ga", "Ga", "N", "N", "N", "N", "N", "N", "N", "Al", "Al", "Al", "Al", "Al", "Al", "Al", "N", "N", "N", "N", "N", "N", "N", "Ga", "Ga", "Ga", "Ga", "Ga", "Ga", "Ga", "N", "N", "N", "N", "N", "N", "N", "Al", "Al", "Al", "Al", "Al", "Al", "Al", "N", "N", "N", "N", "N", "N", "N", "Ga", "Ga", "Ga", "Ga", "Ga", "Ga", "Ga", "N", "N", "N", "N", "N", "N", "N", "Al", "Al", "Al", "Al", "Al", "Al", "Al", "N", "N", "N", "N", "N", "N", "N", "Al", "Al", "Al", "Al", "Al", "Al", "Al", "Al", "Mo", "Al", "Al", "Al", "Al", "Mo", "Mo", "Al", "Al", "Al", "Al", "Al", "Al", "Al", "Al", "Al", "Al", "Al", "Al", "Al", "Al", "Al", "Al", "Mo", "Mo", "Mo", "Al", "Al", "Al", "Al", "Al", "Al", "Al", "Al", "Al", "Al", "Al", "Al", "Al", "Al", "Al", "Mo", "Mo", "Mo", "Al", "Al", "Al", "Al", "Al", "Al", "Al", "Al", "Al"], "cartesian_positions_angstrom": [[-3.167, -5.452, -15.655], [-7.877, -4.54, -15.886], [-6.3, -9.072, -15.669], [-5.781, -6.336, -15.58], [-8.941, -10.0, -15.573], [-8.411, -7.234, -15.518], [-3.67, -8.171, -15.521], [-5.275, -3.632, -15.517], [-2.619, -2.735, -15.583], [-1.641, -4.54, -12.956], [-7.862, -4.543, -13.145], [-3.214, -1.767, -12.999], [-4.683, -4.602, -12.952], [-6.291, -7.354, -13.006], [-3.114, -7.206, -12.952], [-1.616, -2.704, -12.428], [-3.144, -5.449, -12.274], [-6.287, -5.499, -12.431], [-4.679, -8.155, -12.351], [-4.718, -2.767, -12.357], [-7.895, -8.152, -12.362], [0.039, 0.025, -12.432], [-7.784, -9.954, -13.01], [-1.581, -2.713, -10.52], [-3.144, -5.449, -10.408], [-6.296, -5.465, -10.521], [-4.703, -8.171, -10.462], [-7.871, -8.165, -10.469], [-4.721, -2.739, -10.466], [0.017, -0.0, -10.522], [-7.861, -9.986, -9.904], [-1.569, -4.521, -9.887], [-7.862, -4.542, -9.938], [-3.148, -1.819, -9.902], [-3.125, -7.276, -9.886], [-4.736, -4.552, -9.887], [-6.287, -7.269, -9.903], [-1.568, -4.53, -7.932], [-7.862, -4.541, -7.967], [-3.143, -1.819, -7.942], [-3.135, -7.274, -7.93], [-4.729, -4.545, -7.931], [-6.29, -7.264, -7.943], [-7.864, -9.99, -7.944], [-7.855, -2.734, -7.273], [-7.862, -8.174, -7.274], [-4.717, -2.725, -7.274], [-4.718, -8.173, -7.275], [-3.144, -5.449, -7.276], [-6.3, -5.451, -7.273], [-1.568, -2.716, -7.273], [-7.862, -8.173, -5.383], [-6.294, -5.45, -5.383], [-4.718, -2.725, -5.383], [-4.718, -8.173, -5.383], [-3.144, -5.449, -5.383], [-1.57, -2.722, -5.383], [0.003, -0.004, -5.383], [-1.572, -4.54, -4.806], [-7.863, -4.541, -4.802], [-7.862, -9.989, -4.804], [-6.29, -7.265, -4.804], [-4.718, -4.542, -4.806], [-3.145, -1.817, -4.805], [-3.144, -7.266, -4.806], [-1.573, -4.54, -2.846], [-7.864, -4.54, -2.846], [-7.864, -9.988, -2.846], [-6.291, -7.264, -2.846], [-4.718, -4.54, -2.846], [-3.145, -1.816, -2.846], [-3.145, -7.264, -2.846], [-7.864, -8.172, -2.178], [-6.291, -5.448, -2.178], [-4.718, -2.724, -2.178], [-4.718, -8.172, -2.178], [-3.145, -5.448, -2.178], [-1.573, -2.724, -2.178], [0.0, 0.0, -2.178], [-7.864, -8.172, -0.286], [-6.291, -5.448, -0.286], [-4.718, -2.724, -0.286], [-4.718, -8.172, -0.286], [-3.145, -5.448, -0.286], [-1.573, -2.724, -0.286], [0.0, 0.0, -0.286], [-1.573, -4.54, 0.286], [-7.864, -4.54, 0.286], [-7.864, -9.988, 0.286], [-6.291, -7.264, 0.286], [-4.718, -4.54, 0.286], [-3.145, -1.816, 0.286], [-3.145, -7.264, 0.286], [-1.573, -4.54, 2.252], [-7.864, -4.54, 2.252], [-7.864, -9.988, 2.252], [-6.291, -7.264, 2.252], [-4.718, -4.54, 2.252], [-3.145, -1.816, 2.252], [-3.145, -7.264, 2.252], [-7.864, -8.172, 2.919], [-6.291, -5.448, 2.919], [-4.718, -2.724, 2.919], [-4.718, -8.172, 2.919], [-3.145, -5.448, 2.919], [-1.573, -2.724, 2.919], [0.0, 0.0, 2.919], [-7.858, -8.164, 4.809], [-6.287, -5.438, 4.814], [-4.713, -2.714, 4.811], [-4.714, -8.163, 4.809], [-3.138, -5.438, 4.808], [-1.567, -2.713, 4.813], [0.005, 0.009, 4.805], [-1.564, -4.531, 5.388], [-7.858, -4.522, 5.393], [-7.862, -9.98, 5.39], [-6.286, -7.256, 5.388], [-4.709, -4.53, 5.383], [-3.141, -1.804, 5.386], [-3.136, -7.254, 5.384], [-3.125, -7.243, 7.338], [-3.135, -1.793, 7.346], [-4.704, -4.522, 7.34], [-7.865, -9.974, 7.348], [-1.553, -4.524, 7.348], [-6.282, -7.25, 7.348], [-7.856, -4.504, 7.356], [-6.281, -5.426, 7.988], [-4.714, -2.701, 8.001], [-4.693, -8.142, 8.005], [-1.56, -2.705, 7.998], [-3.13, -5.433, 8.008], [-7.85, -8.166, 8.025], [-1.57, -8.137, 8.066], [-6.27, -5.424, 9.868], [-4.701, -2.7, 9.886], [-4.694, -8.134, 9.893], [-3.123, -5.422, 9.893], [-1.551, -2.694, 9.886], [-7.85, -8.171, 9.921], [-1.572, -8.13, 9.984], [-3.128, -1.771, 10.414], [-4.695, -4.52, 10.431], [-6.274, -7.249, 10.432], [-7.836, -4.511, 10.455], [-1.558, -4.522, 10.458], [-7.84, -9.98, 10.578], [-3.154, -7.21, 10.607], [-3.203, -1.867, 12.301], [-4.658, -4.457, 12.364], [-6.288, -7.137, 12.32], [-7.868, -4.798, 12.337], [-1.5, -4.257, 12.345], [-5.956, -2.208, 12.444], [-3.512, -6.851, 12.484], [-1.761, -2.186, 14.381], [-5.501, -8.538, 14.42], [-5.047, -5.87, 14.519], [-7.67, -6.7, 14.465], [-8.202, -9.32, 14.58], [-4.405, -3.028, 14.581], [-6.966, -3.898, 14.562], [-2.495, -4.989, 14.564], [-2.813, -7.714, 14.717], [-9.115, -10.653, 16.802], [-2.846, -3.386, 16.745], [-6.037, -7.038, 16.738], [-8.677, -7.896, 16.782], [-3.972, -8.863, 16.762], [-5.46, -4.316, 16.744], [-3.42, -6.109, 16.788], [-6.57, -9.714, 16.736], [-8.101, -5.16, 16.731], [-2.878, -7.632, 19.004], [-4.449, -3.079, 18.985], [-7.592, -6.708, 18.995], [-2.359, -4.898, 18.992], [-5.504, -8.529, 18.97], [-7.057, -3.997, 18.984], [-8.125, -9.432, 18.971], [-1.82, -2.174, 18.945], [-4.978, -5.81, 18.959], [-3.932, -4.602, 21.209], [-7.072, -8.234, 21.21], [-0.778, -0.977, 21.203], [-1.819, -6.411, 21.212], [-3.389, -1.868, 21.193], [-6.536, -5.504, 21.209], [-6.032, -2.764, 21.208], [-1.318, -3.678, 21.2], [-4.458, -7.308, 21.204], [-2.864, -7.616, 23.462], [-4.451, -3.075, 23.458], [-7.59, -6.722, 23.462], [-8.117, -9.432, 23.447], [-1.824, -2.167, 23.418], [-4.968, -5.803, 23.432], [-2.352, -4.895, 23.406], [-5.497, -8.521, 23.402], [-7.064, -3.979, 23.404], [-9.176, -10.682, 25.699], [-2.878, -3.416, 25.63], [-6.022, -7.041, 25.686], [-8.663, -7.9, 25.697], [-3.945, -8.809, 25.632], [-5.507, -4.287, 25.686], [-3.387, -6.096, 25.691], [-6.515, -9.733, 25.691], [-8.08, -5.19, 25.627]]}}, {"contact_face": "(0001)", "contact_strains_percent": [-1.4, -1.4], "area_angstrom2": 60.0, "formula": "Al100Ga28Mo12N70", "electron_barrier_eV": 1.18, "hole_barrier_eV": 3.0, "interface_energy_J_per_m2": 0.3, "rough_electron_barrier_at_the_opposite_face_eV": 1.54, "k_mesh": [4, 4, 1], "largest_force_eV_per_angstrom": 0.044, "relaxation_settled": true, "thickest_mixed_layer_angstrom": 0.0, "contact_atoms": 77, "contact_atoms_over_3.6_angstrom_from_the_semiconductors": 56, "structure_from_the_learned_potential": {"lattice_angstrom": [[6.291, 5.448, 0.0], [-7.864, 2.724, 0.0], [0.033, 1.747, 43.409]], "species": ["Mo", "Mo", "Mo", "Al", "Al", "Al", "Al", "Al", "Al", "Al", "Al", "Al", "Al", "Al", "Al", "N", "N", "N", "N", "N", "N", "N", "Al", "Al", "Al", "Al", "Al", "Al", "Al", "Al", "N", "N", "N", "N", "N", "N", "N", "Ga", "Ga", "Ga", "Ga", "Ga", "Ga", "Ga", "N", "N", "N", "N", "N", "N", "N", "Al", "Al", "Al", "Al", "Al", "Al", "Al", "N", "N", "N", "N", "N", "N", "N", "Ga", "Ga", "Ga", "Ga", "Ga", "Ga", "Ga", "N", "N", "N", "N", "N", "N", "N", "Al", "Al", "Al", "Al", "Al", "Al", "Al", "N", "N", "N", "N", "N", "N", "N", "Ga", "Ga", "Ga", "Ga", "Ga", "Ga", "Ga", "N", "N", "N", "N", "N", "N", "N", "Al", "Al", "Al", "Al", "Al", "Al", "Al", "N", "N", "N", "N", "N", "N", "N", "Ga", "Ga", "Ga", "Ga", "Ga", "Ga", "Ga", "N", "N", "N", "N", "N", "N", "N", "Al", "Al", "Al", "Al", "Al", "Al", "Al", "N", "N", "N", "N", "N", "N", "N", "Al", "Al", "Al", "Al", "Al", "Al", "Al", "Al", "Mo", "Al", "Al", "Al", "Al", "Mo", "Mo", "Al", "Al", "Al", "Al", "Al", "Al", "Al", "Al", "Al", "Al", "Al", "Al", "Al", "Al", "Al", "Al", "Mo", "Mo", "Mo", "Al", "Al", "Al", "Al", "Al", "Al", "Al", "Al", "Al", "Al", "Al", "Al", "Al", "Al", "Al", "Mo", "Mo", "Mo", "Al", "Al", "Al", "Al", "Al", "Al", "Al", "Al", "Al"], "cartesian_positions_angstrom": [[1.053, 1.529, -15.755], [2.691, 5.999, -15.628], [-2.108, 5.099, -15.64], [3.153, 3.295, -15.635], [0.026, 6.94, -15.517], [0.565, 4.244, -15.501], [5.309, 5.113, -15.444], [-1.558, 2.412, -15.402], [-4.235, 3.289, -15.433], [-6.313, 3.638, -13.096], [1.605, 6.369, -13.049], [-1.587, 6.299, -13.047], [-3.09, 3.699, -12.986], [-1.602, 0.884, -12.939], [0.0, 3.609, -12.899], [-4.699, 2.754, -12.444], [-1.585, 8.138, -12.414], [0.023, 5.454, -12.397], [-1.573, 2.706, -12.377], [3.131, 5.454, -12.336], [1.576, 2.71, -12.353], [-3.15, 5.468, -12.323], [3.137, 3.644, -12.811], [-4.719, 2.734, -10.504], [-1.566, 8.154, -10.485], [0.011, 5.461, -10.472], [-1.575, 2.716, -10.442], [3.138, 5.459, -10.421], [1.57, 2.706, -10.438], [-3.133, 5.449, -10.42], [3.142, 3.631, -9.899], [-0.002, 3.635, -9.919], [-1.562, 0.9, -9.906], [1.572, 6.373, -9.905], [-3.147, 3.625, -9.908], [-6.293, 3.618, -9.913], [-1.562, 6.352, -9.896], [1.57, 6.364, -7.926], [-6.29, 3.624, -7.932], [-0.001, 3.636, -7.928], [-1.564, 0.905, -7.922], [-3.15, 3.626, -7.925], [-1.567, 6.356, -7.922], [3.144, 3.631, -7.914], [1.569, 2.72, -7.286], [3.145, 5.451, -7.284], [-3.144, 5.445, -7.283], [-1.572, 2.724, -7.284], [0.004, 5.448, -7.277], [-7.86, 2.722, -7.274], [-4.72, 2.726, -7.274], [-4.717, 2.725, -5.373], [-3.143, 5.447, -5.377], [-1.571, 2.724, -5.378], [0.003, 5.447, -5.374], [0.002, -0.001, -5.373], [1.572, 2.721, -5.378], [3.146, 5.45, -5.377], [-6.291, 3.631, -4.812], [3.145, 3.631, -4.819], [-3.144, 3.631, -4.814], [-1.572, 6.354, -4.814], [-1.573, 0.907, -4.815], [0.0, 3.631, -4.815], [1.573, 6.356, -4.813], [-6.291, 3.632, -2.846], [3.145, 3.632, -2.846], [-3.145, 3.632, -2.846], [-1.573, 6.356, -2.846], [-1.573, 0.908, -2.846], [0.0, 3.632, -2.846], [1.573, 6.356, -2.846], [-4.718, 2.724, -2.178], [-3.145, 5.448, -2.178], [-1.573, 2.724, -2.178], [0.0, 5.448, -2.178], [0.0, 0.0, -2.178], [1.573, 2.724, -2.178], [3.145, 5.448, -2.178], [-4.718, 2.724, -0.286], [-3.145, 5.448, -0.286], [-1.573, 2.724, -0.286], [0.0, 5.448, -0.286], [0.0, 0.0, -0.286], [1.573, 2.724, -0.286], [3.145, 5.448, -0.286], [-6.291, 3.632, 0.286], [3.145, 3.632, 0.286], [-3.145, 3.632, 0.286], [-1.573, 6.356, 0.286], [-1.573, 0.908, 0.286], [0.0, 3.632, 0.286], [1.573, 6.356, 0.286], [-6.291, 3.632, 2.252], [3.145, 3.632, 2.252], [-3.145, 3.632, 2.252], [-1.573, 6.356, 2.252], [-1.573, 0.908, 2.252], [0.0, 3.632, 2.252], [1.573, 6.356, 2.252], [-4.718, 2.724, 2.919], [-3.145, 5.448, 2.919], [-1.573, 2.724, 2.919], [0.0, 5.448, 2.919], [0.0, 0.0, 2.919], [1.573, 2.724, 2.919], [3.145, 5.448, 2.919], [-4.718, 2.726, 4.8], [-3.144, 5.448, 4.802], [-1.573, 2.723, 4.804], [0.002, 5.45, 4.802], [0.001, 0.001, 4.798], [1.574, 2.724, 4.802], [3.148, 5.449, 4.804], [-6.293, 3.629, 5.4], [3.146, 3.63, 5.392], [-3.149, 3.631, 5.398], [-1.572, 6.361, 5.396], [-1.567, 0.904, 5.4], [-0.001, 3.632, 5.388], [1.574, 6.361, 5.395], [-0.005, 3.631, 7.33], [-1.568, 6.368, 7.339], [-6.297, 3.627, 7.346], [1.574, 6.368, 7.339], [3.146, 3.631, 7.335], [-3.154, 3.632, 7.344], [-1.56, 0.9, 7.347], [-0.001, 5.45, 8.015], [-1.579, 2.72, 8.017], [3.145, 5.451, 8.014], [1.569, 2.721, 8.02], [-3.134, 5.454, 8.025], [-4.731, 2.732, 8.059], [-7.854, 2.721, 8.088], [0.008, 5.443, 9.869], [-1.586, 2.717, 9.877], [1.568, 2.735, 9.882], [3.147, 5.449, 9.874], [-3.127, 5.453, 9.887], [-4.739, 2.736, 9.94], [-7.848, 2.728, 9.98], [3.158, 3.62, 10.453], [-0.016, 3.628, 10.469], [1.558, 6.353, 10.491], [-3.156, 3.638, 10.491], [-1.574, 0.908, 10.514], [-1.548, 6.343, 10.582], [-6.292, 3.672, 10.626], [3.165, 3.708, 12.336], [-0.146, 3.583, 12.362], [-3.06, 3.742, 12.364], [1.739, 6.181, 12.368], [-1.838, 0.868, 12.389], [-1.276, 5.973, 12.436], [1.55, 1.455, 12.487], [-3.654, 2.278, 14.396], [-4.155, 5.003, 14.455], [1.192, 3.256, 14.503], [3.195, 5.117, 14.49], [-2.129, 6.992, 14.548], [-1.552, 4.158, 14.542], [0.486, 5.925, 14.577], [-0.886, 1.485, 14.635], [-6.234, 3.127, 14.735], [-5.169, 1.978, 16.799], [4.228, 3.826, 16.736], [-0.443, 2.961, 16.764], [-1.026, 5.672, 16.75], [2.156, 2.028, 16.765], [-2.553, 1.144, 16.741], [0.021, 0.214, 16.825], [1.618, 4.754, 16.759], [-3.108, 3.823, 16.725], [-6.238, 3.234, 18.995], [3.2, 5.054, 18.971], [-1.529, 4.143, 18.966], [0.566, 5.947, 18.98], [-4.134, 5.049, 18.968], [-1.003, 1.437, 18.985], [-2.052, 6.866, 18.964], [1.104, 3.228, 18.956], [-3.619, 2.321, 18.951], [4.783, 5.354, 21.188], [0.058, 4.443, 21.19], [-4.655, 3.537, 21.189], [-0.48, 7.155, 21.193], [2.668, 3.524, 21.184], [-2.054, 2.62, 21.193], [2.139, 6.27, 21.187], [-2.578, 5.363, 21.194], [0.566, 1.732, 21.191], [-2.043, 6.862, 23.407], [1.092, 3.236, 23.39], [-3.614, 2.334, 23.401], [-6.244, 3.235, 23.418], [3.202, 5.051, 23.406], [-1.526, 4.15, 23.439], [0.576, 5.964, 23.397], [-4.149, 5.048, 23.396], [-0.996, 1.41, 23.4], [-5.187, 2.026, 25.64], [4.232, 3.806, 25.628], [-0.507, 2.904, 25.633], [-0.967, 5.636, 25.672], [2.158, 2.03, 25.61], [-2.545, 1.121, 25.623], [0.038, 0.213, 25.647], [1.599, 4.774, 25.586], [-3.094, 3.865, 25.679]]}, "structure_relaxed_in_r2scan": {"lattice_angstrom": [[6.291, 5.448, 0.0], [-7.864, 2.724, 0.0], [0.017, 1.744, 43.507]], "species": ["Mo", "Mo", "Mo", "Al", "Al", "Al", "Al", "Al", "Al", "Al", "Al", "Al", "Al", "Al", "Al", "N", "N", "N", "N", "N", "N", "N", "Al", "Al", "Al", "Al", "Al", "Al", "Al", "Al", "N", "N", "N", "N", "N", "N", "N", "Ga", "Ga", "Ga", "Ga", "Ga", "Ga", "Ga", "N", "N", "N", "N", "N", "N", "N", "Al", "Al", "Al", "Al", "Al", "Al", "Al", "N", "N", "N", "N", "N", "N", "N", "Ga", "Ga", "Ga", "Ga", "Ga", "Ga", "Ga", "N", "N", "N", "N", "N", "N", "N", "Al", "Al", "Al", "Al", "Al", "Al", "Al", "N", "N", "N", "N", "N", "N", "N", "Ga", "Ga", "Ga", "Ga", "Ga", "Ga", "Ga", "N", "N", "N", "N", "N", "N", "N", "Al", "Al", "Al", "Al", "Al", "Al", "Al", "N", "N", "N", "N", "N", "N", "N", "Ga", "Ga", "Ga", "Ga", "Ga", "Ga", "Ga", "N", "N", "N", "N", "N", "N", "N", "Al", "Al", "Al", "Al", "Al", "Al", "Al", "N", "N", "N", "N", "N", "N", "N", "Al", "Al", "Al", "Al", "Al", "Al", "Al", "Al", "Mo", "Al", "Al", "Al", "Al", "Mo", "Mo", "Al", "Al", "Al", "Al", "Al", "Al", "Al", "Al", "Al", "Al", "Al", "Al", "Al", "Al", "Al", "Al", "Mo", "Mo", "Mo", "Al", "Al", "Al", "Al", "Al", "Al", "Al", "Al", "Al", "Al", "Al", "Al", "Al", "Al", "Al", "Mo", "Mo", "Mo", "Al", "Al", "Al", "Al", "Al", "Al", "Al", "Al", "Al"], "cartesian_positions_angstrom": [[1.168, 1.502, -15.799], [2.752, 5.98, -15.698], [-2.003, 5.079, -15.697], [3.259, 3.302, -15.69], [0.119, 6.931, -15.582], [0.641, 4.22, -15.584], [5.406, 5.098, -15.513], [-1.483, 2.365, -15.518], [-4.124, 3.266, -15.513], [-6.314, 3.639, -13.112], [1.632, 6.357, -13.072], [-1.591, 6.284, -13.063], [-3.105, 3.692, -13.0], [-1.617, 0.887, -12.974], [-0.016, 3.622, -12.95], [-4.708, 2.746, -12.437], [-1.593, 8.137, -12.427], [0.025, 5.455, -12.396], [-1.576, 2.71, -12.38], [3.14, 5.458, -12.291], [1.562, 2.729, -12.36], [-3.177, 5.47, -12.33], [3.12, 3.671, -12.824], [-4.726, 2.732, -10.529], [-1.579, 8.157, -10.519], [0.006, 5.462, -10.497], [-1.58, 2.719, -10.472], [3.134, 5.463, -10.42], [1.558, 2.714, -10.464], [-3.148, 5.452, -10.446], [3.132, 3.631, -9.884], [-0.01, 3.64, -9.908], [-1.564, 0.908, -9.894], [1.561, 6.376, -9.892], [-3.153, 3.627, -9.907], [-6.301, 3.621, -9.918], [-1.571, 6.355, -9.9], [1.563, 6.367, -7.936], [-6.297, 3.626, -7.953], [-0.007, 3.637, -7.942], [-1.567, 0.908, -7.934], [-3.154, 3.628, -7.943], [-1.572, 6.358, -7.942], [3.136, 3.631, -7.924], [1.562, 2.718, -7.278], [3.14, 5.454, -7.277], [-3.147, 5.447, -7.278], [-1.578, 2.726, -7.275], [-0.003, 5.449, -7.272], [-7.864, 2.722, -7.271], [-4.725, 2.731, -7.27], [-4.722, 2.726, -5.38], [-3.147, 5.448, -5.384], [-1.576, 2.725, -5.382], [-0.002, 5.448, -5.381], [-0.001, 0.0, -5.38], [1.568, 2.722, -5.384], [3.142, 5.45, -5.383], [-6.294, 3.633, -4.804], [3.142, 3.632, -4.809], [-3.148, 3.633, -4.806], [-1.575, 6.356, -4.806], [-1.575, 0.908, -4.807], [-0.003, 3.632, -4.806], [1.57, 6.357, -4.806], [-6.291, 3.632, -2.846], [3.145, 3.632, -2.846], [-3.145, 3.632, -2.846], [-1.573, 6.356, -2.846], [-1.573, 0.908, -2.846], [0.0, 3.632, -2.846], [1.573, 6.356, -2.846], [-4.718, 2.724, -2.178], [-3.145, 5.448, -2.178], [-1.573, 2.724, -2.178], [0.0, 5.448, -2.178], [0.0, 0.0, -2.178], [1.573, 2.724, -2.178], [3.145, 5.448, -2.178], [-4.718, 2.724, -0.286], [-3.145, 5.448, -0.286], [-1.573, 2.724, -0.286], [0.0, 5.448, -0.286], [0.0, 0.0, -0.286], [1.573, 2.724, -0.286], [3.145, 5.448, -0.286], [-6.291, 3.632, 0.286], [3.145, 3.632, 0.286], [-3.145, 3.632, 0.286], [-1.573, 6.356, 0.286], [-1.573, 0.908, 0.286], [0.0, 3.632, 0.286], [1.573, 6.356, 0.286], [-6.291, 3.632, 2.252], [3.145, 3.632, 2.252], [-3.145, 3.632, 2.252], [-1.573, 6.356, 2.252], [-1.573, 0.908, 2.252], [0.0, 3.632, 2.252], [1.573, 6.356, 2.252], [-4.718, 2.724, 2.919], [-3.145, 5.448, 2.919], [-1.573, 2.724, 2.919], [0.0, 5.448, 2.919], [0.0, 0.0, 2.919], [1.573, 2.724, 2.919], [3.145, 5.448, 2.919], [-4.732, 2.727, 4.809], [-3.158, 5.451, 4.811], [-1.586, 2.725, 4.814], [-0.01, 5.452, 4.81], [-0.012, 0.003, 4.805], [1.56, 2.726, 4.811], [3.135, 5.45, 4.814], [-6.308, 3.632, 5.39], [3.131, 3.633, 5.386], [-3.163, 3.635, 5.387], [-1.585, 6.363, 5.385], [-1.58, 0.906, 5.392], [-0.013, 3.636, 5.382], [1.56, 6.363, 5.387], [-0.026, 3.637, 7.34], [-1.594, 6.372, 7.341], [-6.327, 3.631, 7.35], [1.548, 6.373, 7.348], [3.12, 3.634, 7.348], [-3.181, 3.64, 7.348], [-1.586, 0.901, 7.356], [-0.029, 5.457, 7.996], [-1.604, 2.726, 7.983], [3.117, 5.455, 7.996], [1.543, 2.721, 8.005], [-3.158, 5.461, 8.003], [-4.759, 2.74, 8.03], [-7.882, 2.721, 8.072], [-0.034, 5.456, 9.878], [-1.613, 2.732, 9.861], [1.537, 2.736, 9.895], [3.114, 5.457, 9.885], [-3.163, 5.461, 9.89], [-4.777, 2.744, 9.932], [-7.889, 2.724, 9.994], [3.128, 3.631, 10.412], [-0.049, 3.642, 10.42], [1.521, 6.365, 10.448], [-3.19, 3.646, 10.434], [-1.609, 0.926, 10.464], [-1.593, 6.339, 10.58], [-6.334, 3.665, 10.607], [3.002, 3.68, 12.302], [-0.084, 3.621, 12.354], [-3.076, 3.653, 12.322], [1.751, 6.233, 12.335], [-1.895, 0.989, 12.346], [-1.413, 5.869, 12.449], [1.388, 1.45, 12.48], [-3.555, 2.228, 14.379], [-4.039, 5.022, 14.424], [1.289, 3.254, 14.526], [3.313, 5.088, 14.465], [-2.002, 6.962, 14.591], [-1.477, 4.115, 14.584], [0.557, 5.881, 14.577], [-0.743, 1.458, 14.562], [-6.093, 3.101, 14.699], [-5.071, 1.949, 16.793], [4.329, 3.803, 16.742], [-0.347, 2.951, 16.758], [-0.934, 5.662, 16.772], [2.251, 2.022, 16.755], [-2.438, 1.132, 16.726], [0.132, 0.216, 16.801], [1.725, 4.744, 16.763], [-3.038, 3.808, 16.732], [-6.148, 3.216, 19.002], [3.29, 5.035, 18.986], [-1.445, 4.12, 18.986], [0.653, 5.927, 18.995], [-4.051, 5.033, 18.97], [-0.917, 1.413, 18.982], [-1.956, 6.858, 18.968], [1.191, 3.218, 18.97], [-3.536, 2.303, 18.956], [4.855, 5.332, 21.205], [0.13, 4.423, 21.206], [-4.582, 3.515, 21.2], [-0.405, 7.142, 21.211], [2.745, 3.508, 21.197], [-1.98, 2.602, 21.208], [2.219, 6.256, 21.202], [-2.496, 5.346, 21.207], [0.648, 1.717, 21.2], [-1.967, 6.841, 23.433], [1.17, 3.219, 23.419], [-3.537, 2.316, 23.423], [-6.166, 3.212, 23.447], [3.277, 5.029, 23.436], [-1.448, 4.124, 23.472], [0.654, 5.951, 23.415], [-4.072, 5.033, 23.408], [-0.91, 1.4, 23.416], [-5.119, 2.011, 25.655], [4.3, 3.782, 25.661], [-0.439, 2.887, 25.677], [-0.9, 5.612, 25.695], [2.222, 2.008, 25.64], [-2.472, 1.104, 25.646], [0.118, 0.186, 25.668], [1.679, 4.758, 25.624], [-3.03, 3.85, 25.698]]}}], "run_times": ["structure search with the learned potential PET-MAD, 2 runs (210 atoms): 827 to 928 s each on 16 vCPUs (Intel Xeon).", "r²SCAN relaxation of a contact's cell in our DFT code, 2 runs (210 atoms): 142 to 304 s each on 16 vCPUs (AMD EPYC).", "r²SCAN single point of a contact's cell in our DFT code, 2 runs (210 atoms): 67 to 72 s each on 32 vCPUs (AMD EPYC).", "r²SCAN single point of the bulk semiconductor in our DFT code (4 atoms): 4 s on 16 vCPUs (AMD EPYC).", "r²SCAN single points of the bulk references in our DFT code, 2 runs (4 to 12 atoms): 5 to 35 s each on 8 vCPUs (AMD EPYC).", "r²SCAN single points of the bulk references in our DFT code, 4 runs (1 to 4 atoms): 4 to 7 s each on 16 vCPUs (AMD EPYC)."]}